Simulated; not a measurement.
{"fragment": "RhF4", "formula": "RhF4", "face": "MnP-type RhSi(011)", "about": "Part of a network of reactions for the thermal atomic layer deposition of RhSi on itself. The slab was cut from the crystal at rev-vdW-DF2's lattice (a = 5.570, b = 3.107, c = 6.393 Å), and is 7.0 Å thick, with its lowest 50% of atoms held and Si outermost. In rev-vdW-DF2 it had the lowest surface energy of 38 endings of 9 low-index faces that aren't polar, each in its smallest cell, at chemical potentials midway between those of the film's equilibria with its two neighbouring solids. In rev-vdW-DF2's tests of this slab with Cl, CO and an adatom, a finer k-mesh than the energies' moved an energy of adsorption by up to 0.02 eV (1.2%), and more held layers by 0.05 eV (3.8%), where the percentages are of those energies' mean size. The film is taken to be this form of the crystal, though it may grow in another, or be amorphous.", "method": "Plane-wave PAW DFT. rev-vdW-DF2 made the structures and vibrations, from starts that learned potentials proposed, and r²SCAN+rVV10, optB88-vdW and RPBE are single points on those structures. optB88-vdW is close kin to rev-vdW-DF2, so their agreement shows little, and RPBE has no dispersion, so it binds large fragments too weakly. A star marks what is adsorbed. Each fragment is alone in its cell on a clean face, where a film that grows is crowded and rough. Energies are electronic, with no zero-point energy unless they say so. The slab is Rh48Si48, with its lowest 48 atoms held, in a cell of 1.58 nm² by 22.5 Å, with a dipole correction. Its k-mesh is 2×2 shifted for structures and 2×2 shifted for energies, which are extrapolated from a Gaussian smearing of 0.2 eV. Each energy had a search for lower electronic states. rev-vdW-DF2's also tested for a magnet, and the other methods have spin only where it found one. Free molecules and solids were relaxed in rev-vdW-DF2 too, in cells and meshes of their own, and each method has one cutoff for them and the slab. Atoms count as bonded within 1.22 times the sum of their covalent radii plus 0.1 Å, and hollows of different stacking aren't told apart. Wavenumbers are with the slab held still, so by the reduced mass the stretch of a bond to one of its atoms is too low, by up to about half where that atom is much the lighter.", "search": "The learned potential PET-MAD relaxed 112 starts, which were made by docking it at random sites. It then tried 96 changes to the lowest. Another learned potential relaxed 144 more starts. DFT relaxed 2 of the proposed structures.", "known_errors": ["Against 9 binding energies of H, O and small molecules on Ru, Rh and Ir, derived from measurements, the mean absolute error was 0.33 eV (29% of the mean size) in rev-vdW-DF2, 0.49 (43%) in r²SCAN+rVV10, 0.33 (29%) in optB88-vdW and 0.29 (25%) in RPBE. In rev-vdW-DF2, all of them were too strong. RPBE's error is mostly that of NH₃ and two alkanes, which it binds too weakly or not at all. In rev-vdW-DF2, 7 differences between them of over 0.2 eV (0.61 on average) were 25% off, and 100% had the right sign. So rev-vdW-DF2 missed our pass mark (0.2 eV and 25%, with differences under 50% off and 85% right in sign). Trends between faces are barely tested. No measured case had a halogen, a precursor or a large ligand, or was on Mo or a compound.", "In all 26 whole reactions that were checked against tabulated enthalpies (of metal halides, carbonyls and RuO₄), all four methods put the way from the gaseous precursor to the film too far uphill, by a mean 1.6 to 1.9 eV a molecule (47% to 57% of the mean size). Their spread doesn't show this error, and how it's shared among the steps is unknown.", "A random 75 early fragments were searched again, about three times as hard and from another seed. In rev-vdW-DF2 that found a state over 0.1 eV lower (3% of a mean formation energy) in 6 of them, by at most 0.8 eV. The larger ones among them had had about 50 to 65 starts on PET-MAD, where later ones have 112."], "first_starts_that_became_something_else_on_PET-MAD": {"RhF2* + 2 F*": 20, "RhF* + 3 F*": 19, "Rh* + 4 F*": 9, "RhF3* + F*": 8}, "adsorption_energy_eV": {"reaction": "RhF4(g) → RhF4*", "unpaired_electrons_in_the_gas": 3, "rev-vdW-DF2": -5.87, "r²SCAN+rVV10": -6.35, "optB88-vdW": -6.05, "RPBE": -4.57, "range": "1.78 eV, 31% of their mean size (0.48 eV without RPBE)", "signs": "agree"}, "formation_energy_eV": {"reaction": "Rh(solid) + 4 HF(g) → RhF4* + 2 H2(g)", "rev-vdW-DF2": -0.83, "r²SCAN+rVV10": -1.48, "optB88-vdW": -1.3, "RPBE": 0.09, "range": "1.57 eV, 170% of their mean size (0.65 eV without RPBE)", "signs": "differ, but only by RPBE's"}, "desorption": {"about": "Whole, by detailed balance with an ideal gas, assuming that every collision sticks with no barrier, on 15 sites a nm². It may react sooner. The adsorbate's atoms vibrate harmonically on a rigid slab, with imaginary modes and those under 50 cm⁻¹ raised to that, which understates the entropy of what is loosely bound.", "°C": [200, 300, 400], "rev-vdW-DF2_zero_point_change_on_adsorbing_eV": 0.02, "free_energy_of_adsorption_at_10_Pa_eV": {"rev-vdW-DF2": [-4.47, -4.19, -3.91], "r²SCAN+rVV10": [-4.95, -4.67, -4.4], "optB88-vdW": [-4.65, -4.37, -4.1], "RPBE": [-3.18, -2.9, -2.62]}, "log10_rate_constant_per_s": {"rev-vdW-DF2": [-43.8, -33.1, -25.6], "r²SCAN+rVV10": [-49.0, -37.4, -29.2], "optB88-vdW": [-45.7, -34.7, -27.0], "RPBE": [-30.1, -21.7, -15.9], "range": [18.9, 15.7, 13.3], "range_without_RPBE": [5.2, 4.3, 3.6]}}, "in_rev-vdW-DF2": {"bonded": "Rh to 1 Rh and 2 Si; F to 1 Rh; F to 1 Si (×2)", "bonds_to_the_slab_Å": {"Rh1–Rh(s)": [2.62], "Rh1–Si(s)": [2.89, 3.02], "F2–Rh(s)": [2.38], "F3–Si(s)": [1.7], "F5–Si(s)": [1.7]}, "own_bonds_Å": {"Rh1–F2": 1.94, "Rh1–F3": 2.17, "Rh1–F4": 1.94, "Rh1–F5": 2.18}, "bader_charge_e": -1.89, "bader_charges_e": {"Rh1": 0.96, "F2": -0.61, "F3": -0.81, "F4": -0.61, "F5": -0.81}, "work_function_eV": {"clean": 4.84, "with_it": 5.22}, "d_band_centre_of_the_bonded_atoms_when_clean_eV": -2.06, "largest_move_of_a_slab_atom_Å": 0.15, "wavenumbers_cm-1": "54 72 107 138 166 181 201 215 224 290 310 485 495 517 523", "structure_Å": "Rh1 0.00 0.00 1.75; F2 0.92 -1.71 1.72; F3 -1.86 -1.12 1.80; F4 1.66 1.00 1.63; F5 -0.98 1.95 1.82; Rh(s) -0.35 0.01 -0.85; Si(s) -2.27 -1.17 0.15; Si(s) -0.98 2.19 0.14; Rh(s) 1.73 -1.95 -0.51"}, "run_times": ["a search for a fragment's poses with the learned potential PET-MAD (101 atoms): 586 s on 16 vCPUs (AMD EPYC).", "relaxations with a learned potential, and not DFT (101 atoms): 25 s on one shared H100.", "rev-vdW-DF2 relaxation of a slab, 3 runs (96 to 101 atoms): 34 to 580 s each on 16 vCPUs (AMD EPYC, Intel Xeon).", "rev-vdW-DF2 single point on a slab, with a search for lower electronic states, 3 runs (96 to 101 atoms): 20 to 329 s each on 16 vCPUs (AMD EPYC).", "r²SCAN+rVV10 single point on a slab, with a search for lower electronic states, 2 runs (96 to 101 atoms): 98 to 179 s each on 16 vCPUs (AMD EPYC, Intel Xeon).", "optB88-vdW single point on a slab, with a search for lower electronic states, 2 runs (96 to 101 atoms): 34 s each on 16 vCPUs (AMD EPYC).", "RPBE single point on a slab, with a search for lower electronic states, 2 runs (96 to 101 atoms): 19 to 42 s each on 16 vCPUs (AMD EPYC).", "rev-vdW-DF2 force constants of an adsorbate by finite differences in the DFT code (101 atoms): 1,179 s on 16 vCPUs (Intel Xeon)."]}